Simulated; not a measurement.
{"formula": "LaY2Bi3", "space_group": "Immm", "property": "plasma frequency and Fermi velocity", "method": {"name": "r²SCAN+rVV10", "program": "The DFT code and BoltzTraP2 26.3.1", "known_error": "In our tests on 28 metals, its plasma frequencies missed the measured ones by 13% in the median and were mostly too high, most of all in the magnets Fe and FeSn, at 1.7 and 2.6 times the measured."}, "notes": ["BoltzTraP2 interpolated the bands from 454 irreducible k-points. The sums over the Fermi surface are at 300 K, without spin–orbit coupling. The plasma frequency is Drude's, unscreened. All electrons are taken to have one mean free path λ, which isn't calculated. Correlations that make electrons heavier are left out."], "caution": "The crystal's structure or ground state is in some doubt; see the notes after the results.", "structure": {"cell": {"a": 4.528, "b": 6.426, "c": 13.572}, "sites": [["La", "2a", 0, 0, 0], ["Y", "4i", 0, 0, 0.3352], ["Bi", "2d", 0.5, 0, 0.5], ["Bi", "4j", 0.5, 0, 0.1736]], "relaxed_in": "r²SCAN+rVV10", "starting_structure": "a calculated one from the Alexandria database"}, "values": {"plasma_frequency_eV": 1.77, "rms_fermi_velocity_1e5_m_per_s": 6.07, "resistivity_times_mean_free_path_1e-16_ohm_m2": 96.9, "lowest_plasma_frequency_eV": 1.76, "highest_plasma_frequency_eV": 1.79, "resistivity_times_mean_free_path_along_best_axis_1e-16_ohm_m2": 94.7, "resistivity_times_mean_free_path_along_worst_axis_1e-16_ohm_m2": 99.1}, "ground_state": {"method": "r²SCAN+rVV10", "program": "dft", "energy_above_hull_meV_per_atom": 14, "magnetic_order": "none"}, "notes_on_the_results": {"notes": ["The plasma frequency is 1.79 eV along a, 1.77 along b and 1.76 along c, with a root mean square of 1.77. On their own k-mesh, these sums have 0.11 states per eV and atom at the Fermi level.", "The resistivity times λ is 94.7 × 10⁻¹⁶ Ω m² along a, 96.9 along b and 99.1 along c, with a harmonic mean of 96.9.", "The remaining notes are on the crystal's structure and ground state.", "Another structure of this formula, one from OQMD in space group P-3m1, lies 9 meV per atom below the crystal.", "Spin–orbit coupling takes the ground state's density of states at the Fermi level from 0.11 to 0.15 per eV per atom."]}, "run_times": {"this_property": ["r²SCAN+rVV10 single point with band energies (6 atoms, 240 k-points, bands at 77 k-points): 14 s on 4 vCPUs (AMD EPYC).", "r²SCAN+rVV10 single point with band energies, 4 runs (6 atoms, 240 k-points): from 7 s (bands at 188 k-points) to 11 s (bands at 454 k-points) on 16 vCPUs, summing to 39 s.", "BoltzTraP2, band interpolation and Boltzmann transport, 3 runs (6 atoms, 5 bands): from 4 s (77 irreducible k-points) to 4 s (454 irreducible k-points) on 4 vCPUs (AMD EPYC), summing to 12 s.", "Together these used 12 vCPU-minutes."]}}